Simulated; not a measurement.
{"formula": "CrV(PO4)2F2", "space_group": "P-1", "property": "relaxed structure and formation energy", "method": {"name": "r²SCAN+U (U = 1 eV on Cr and 1 eV on V)", "program": "dft", "known_error": "On oxides and halides with a U in our tests, it missed measured formation enthalpies by 0.03 eV per atom and volumes by 1% on average. Its competing phases and elements may have used one too. Put on one zero, their energies agreed within 0.13 meV per atom in nine of ten, but about one magnetic run in fifty ended in another state."}, "notes": ["A learned potential took the relaxation's first steps, and DFT finished it. No distortion of lower symmetry was looked for, except any that an order of spins or orbitals brings, so the crystal may be unstable against one.", "The hull is built from a list of measured and predicted phases of these elements, in the same method. Most of those were relaxed by a learned potential and then loosely by DFT, which in a few left the potential's cell as it was.", "The energies of the metals with a U, and of O₂, F₂ and Cl₂, each have a shift that is fitted to measured formation enthalpies.", "In our tests on fluorides of Cr and Co, the method favoured the metal's higher valence by about 0.2 eV per metal atom, which bears on the energy above the hull.", "A label such as O1 counts that element's sites, in the structure's order.", "Our list of phases has no other structure of this formula, so none was compared.", "The relaxed crystal is itself among the listed phases, one from the Materials Project.", "In our tests on oxides, the gap in r²SCAN with a U missed measured ones by 0.5 eV on average, and was about as often too wide as too narrow.", "r²SCAN+U can choose the wrong magnetic order, or give one to a crystal that really has none."], "caution": "Some of these results are doubtful; see the notes after them.", "structure": {"cell": {"a": 5.024, "b": 5.155, "c": 7.194, "alpha": 110.24, "beta": 107.73, "gamma": 93.76}, "sites": [["Cr", "1a", 0, 0, 0], ["V", "1h", 0.5, 0.5, 0.5], ["P", "2i", 0.0838, 0.3736, 0.7486], ["O", "2i", 0.1484, 0.1385, 0.8236], ["O", "2i", 0.1646, 0.6648, 0.9207], ["O", "2i", 0.2471, 0.3665, 0.5943], ["O", "2i", 0.2399, 0.6855, 0.3858], ["F", "2i", 0.3539, 0.1865, 0.2428]], "relaxed_in": "r²SCAN+U (U = 1 eV on Cr and 1 eV on V)", "before_relaxation": {"source": "a calculated one from the Materials Project", "space_group": "P-1", "cell": {"a": 5.105, "b": 5.285, "c": 7.334, "alpha": 109.45, "beta": 107.3, "gamma": 95.01}, "sites": [["Cr", "1a", 0, 0, 0], ["V", "1h", 0.5, 0.5, 0.5], ["P", "2i", 0.0807, 0.3844, 0.7496], ["O", "2i", 0.1453, 0.1594, 0.8306], ["O", "2i", 0.1643, 0.674, 0.9117], ["O", "2i", 0.2425, 0.369, 0.5949], ["O", "2i", 0.2416, 0.6793, 0.3817], ["F", "2i", 0.3537, 0.1865, 0.2467]]}}, "values": {"formation_energy_eV_per_atom": -2.482, "energy_above_hull_meV_per_atom": 49, "band_gap_eV": 0.59, "gap_is_direct": false, "least_direct_gap_eV": 0.65, "density_g_per_cm3": 3.36, "volume_Å3_per_atom": 11.67, "magnetic_order": "ferromagnetic", "kind_of_order_is_decided_in_this_method": false, "net_moment_μB_per_formula_unit": 3.0, "dimensions_of_bonding": 3, "is_polar": false, "nearest_neighbours_Å": {"P–O": 1.5, "V–O": 1.81, "V–F": 1.88, "Cr–O": 1.95}, "neighbours": {"Cr": "4 O at 1.95 Å and 2 F at 1.96 Å [CrO₄F₂ octahedron]", "V": "4 O (2 at 1.81 and 2 at 1.83 Å) and 2 F at 1.88 Å [VO₄F₂ octahedron]", "P": "4 O (1 at 1.50, 1 at 1.51 and 2 at 1.56 Å)", "O1 and O2": "1 P at 1.50 to 1.51 Å and 1 Cr at 1.95 Å (P–O–Cr 131 to 139°)", "O3 and O4": "1 P at 1.56 Å and 1 V at 1.81 to 1.83 Å (P–O–V 139 to 156°)", "F": "1 V at 1.88 Å and 1 Cr at 1.96 Å (V–F–Cr 141°)"}, "shortest_distances_of_other_pairs_Å": {"Cr–V": 3.62}, "lowest_mixture_of_other_formulas": [{"formula": "VO(PO4)", "space_group": "P4/n", "share_of_atoms": 0.5, "formation_energy_eV_per_atom": -2.397, "structure_is_from": "the Materials Project"}, {"formula": "CrP3O9", "space_group": "P2_1/c", "share_of_atoms": 0.309, "formation_energy_eV_per_atom": -2.431, "structure_is_from": "the Materials Project"}, {"formula": "CrF3", "space_group": "R-3c", "share_of_atoms": 0.191, "formation_energy_eV_per_atom": -3.044, "structure_is_from": "the Materials Project"}], "energy_above_that_mixture_meV_per_atom": 49}, "notes_on_the_results": {"notes": ["Through its 4 O and 2 F, Cr shares corners with 2 V and 4 P. Through its 4 O and 2 F, V shares corners with 2 Cr and 4 P. Through its 4 O, P shares corners with 2 Cr and 2 V.", "The formation energy is relative to Cr's fitted energy, V's fitted energy, black P (measured enthalpies usually start from red P or else from white P, which lies higher), O₂'s fitted energy and F₂'s fitted energy.", "The magnetic order is undecided, since the lowest states are too close to rank with confidence.", "The gap depends on the order: in r²SCAN+U and on the same k-points, another state, with opposed spins and no net moment, has a gap that is 0.09 eV wider.", "Occupations of the d shells' natural orbitals, out of 1 for each spin, with U = 1 eV on Cr and 1 eV on V: Cr, majority 0.97 × 2, 0.96, 0.30, 0.22 and minority 0.24, 0.18, 0.09, 0.08, 0.07; V, majority 0.37, 0.34, 0.29, 0.28, 0.26 and minority 0.36, 0.31, 0.28, 0.25, 0.24.", "The band gap is indirect, from the zone-boundary point k = (0, 0.5, 0) to the zone-boundary point k = (0, 0, 0.5). Both edges of the gap belong to the majority spin. The least direct gap within one spin lies at the zone-boundary point k = (0, 0.5, 0). Here k is in the reciprocal axes of the conventional cell."]}, "run_times": {"relaxation_and_ground_state": ["The learned potential PET-OMat, first guess at the structure, which DFT may not use (14 atoms): 15 s on 4 vCPUs (Intel Xeon).", "r²SCAN+U single point, 21 runs (spin-polarised): from 8 s (14 atoms, 96 k-points, light settings) to 1.7 min (56 atoms, 75 k-points) on 16 vCPUs (AMD EPYC), summing to 6.9 min.", "r²SCAN+U single point (14 atoms, 84 k-points, light settings): 14 s on 4 vCPUs (AMD EPYC).", "r²SCAN+U relaxation (14 atoms, 120 k-points, spin-polarised, 7 steps): 27 s on 16 vCPUs (AMD EPYC).", "r²SCAN+U single point with band energies, 2 runs (14 atoms, 300 k-points, spin-polarised): 21 s (bands at 14 k-points) and 32 s (bands at 390 k-points) on 16 vCPUs (AMD EPYC).", "Together these used 2.2 vCPU-hours."]}}